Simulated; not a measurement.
{"formula": "MnNi5", "space_group": "Cmmm", "property": "relaxed structure and formation energy", "method": {"name": "r²SCAN", "program": "dft", "known_error": "On magnetic metals in our tests, it missed measured formation enthalpies by 0.08 eV per atom and volumes by 2% on average. Its competing phases and elements may have used one too. Put on one zero, their energies agreed within 0.13 meV per atom in nine of ten, but about one magnetic run in fifty ended in another state."}, "notes": ["A learned potential took the relaxation's first steps, and DFT finished it. No distortion of lower symmetry was looked for, except any that an order of spins or orbitals brings, so the crystal may be unstable against one.", "The hull is built from a list of measured and predicted phases of these elements, in the same method. Most of those were relaxed by a learned potential and then loosely by DFT, which in a few left the potential's cell as it was.", "In our tests the cohesive energies of 22 transition metals missed by 0.4 eV per atom on average, and a compound carries its elements' errors in proportion.", "The states at the Fermi level are averaged over about 0.1 eV.", "A label such as Ni1 counts that element's sites, in the structure's order.", "The formation energy is relative to antiferromagnetic δ-Mn (lower in r²SCAN than its usual form) and ferromagnetic fcc Ni.", "Our list of phases has no other structure of this formula, so none was compared.", "r²SCAN can give a metal moments that are too large, or that the real one lacks, and can choose the wrong order."], "values": {"formation_energy_eV_per_atom": -0.129, "energy_above_hull_meV_per_atom": 7, "cohesive_energy_eV_per_atom": 4.54, "band_gap_eV": 0.0, "states_at_fermi_level_per_eV_per_atom": 0.63, "unenhanced_sommerfeld_coefficient_mJ_per_K2_per_mol_of_atoms": 1.49, "density_g_per_cm3": 8.8, "volume_Å3_per_atom": 10.96, "magnetic_order": "ferromagnetic", "kind_of_order_is_decided_in_this_method": true, "net_moment_μB_per_formula_unit": 7.0, "dimensions_of_bonding": 3, "is_polar": false, "nearest_neighbours_Å": {"Ni–Ni": 2.44, "Mn–Ni": 2.49}, "neighbours": {"Mn": "12 Ni (4 at 2.49, 4 at 2.50 and 4 at 2.52 Å) [cuboctahedron]", "Ni1": "4 Mn at 2.49 Å and 8 Ni (4 at 2.50 and 4 at 2.52 Å) [cuboctahedron]", "Ni2": "10 Ni at 2.46 to 2.50 Å and 2 Mn at 2.50 Å [cuboctahedron]", "Ni3": "10 Ni at 2.44 to 2.52 Å and 2 Mn at 2.52 Å [cuboctahedron]"}, "shortest_distances_of_other_pairs_Å": {"Mn–Mn": 3.53}, "lowest_mixture_of_other_formulas": [{"formula": "MnNi3", "space_group": "Pm-3m", "share_of_atoms": 0.667, "formation_energy_eV_per_atom": -0.203, "structure_is_from": "the Materials Project"}, {"formula": "Ni", "share_of_atoms": 0.333}], "energy_above_that_mixture_meV_per_atom": 7}, "structure": {"cell": {"a": 3.525, "b": 10.567, "c": 3.529}, "sites": [["Mn", "2a", 0, 0, 0], ["Ni", "2c", 0.5, 0, 0.5], ["Ni", "4i", 0, 0.332, 0], ["Ni", "4j", 0, 0.1701, 0.5]], "relaxed_in": "r²SCAN", "before_relaxation": {"source": "a calculated one from the Alexandria database", "space_group": "Cmmm", "cell": {"a": 3.554, "b": 10.644, "c": 3.553}, "sites": [["Mn", "2a", 0, 0, 0], ["Ni", "2c", 0.5, 0, 0.5], ["Ni", "4i", 0, 0.3335, 0], ["Ni", "4j", 0, 0.1695, 0.5]]}}, "notes_on_the_results": {"notes": ["The relaxed crystal is itself among the listed phases, one from Alexandria."]}, "run_times": {"relaxation_and_ground_state": ["The learned potential PET-OMat, first guess at the structure, which DFT may not use (6 atoms): 8 s on 4 vCPUs (Intel Xeon).", "r²SCAN single point, 5 runs (spin-polarised): from 9 s (6 atoms, 160 k-points) to 98 s (12 atoms, 672 k-points) on 4 vCPUs, summing to 3.1 min.", "r²SCAN single point, 4 runs (spin-polarised, light settings): from 4 s (6 atoms, 648 k-points) to 36 s (12 atoms, 378 k-points) on 16 vCPUs, summing to 75 s.", "r²SCAN relaxation (6 atoms, 576 k-points, spin-polarised, 5 steps): 26 s on 4 vCPUs (Intel Xeon 6975P-C).", "r²SCAN relaxation (12 atoms, 324 k-points, spin-polarised, 5 steps): 11 s on 16 vCPUs (AMD EPYC).", "r²SCAN single point, 3 runs (spin-polarised, light settings): from 42 s (12 atoms, 324 k-points) to 2.9 min (6 atoms, 648 k-points) on 4 vCPUs, summing to 5.2 min.", "r²SCAN single point (12 atoms, 336 k-points, spin-polarised, light settings): 19 s on 16 vCPUs (AMD EPYC).", "r²SCAN single point with band energies (6 atoms, 1,344 k-points, bands at 532 k-points, spin-polarised): 33 s on 4 vCPUs (AMD EPYC 9R45).", "Together these used 66 vCPU-minutes."]}}